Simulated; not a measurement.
{"formula": "C12H16O3", "space_group": "P-1", "property": "relaxed structure and formation energy", "method": {"name": "r²SCAN+rVV10", "program": "dft", "known_error": "On molecular and organic crystals with hydrogen in our tests, none with a Hubbard U, it put 14 formation energies 0.1 eV per atom below their measured enthalpies, and made volumes 5% too small, on average. Its competing phases and elements may have used any of our builds. Put on one zero, their energies agreed within 0.13 meV per atom in nine of ten, but about one magnetic run in fifty ended in another state."}, "notes": ["The hull is built from a list of measured and predicted phases of these elements, in the same method. Most of those were relaxed by a learned potential and then loosely by DFT, which in a few left the potential's cell as it was.", "The formation energy leaves out zero-point energy, which matters with so much hydrogen.", "The cohesive energy is relative to free atoms, and not to free molecules.", "An organic compound can lie far above the hull and still keep, since its bonds change only over high barriers.", "The groups are judged by their atoms' distances, and leave out bonds to metals.", "A label such as C1 counts that element's sites, in the structure's order.", "The formation energy is relative to graphite, H₂ molecules and O₂ molecules.", "Our list of phases has no other structure of this formula, so none was compared.", "In a crystal of molecules, the gap in r²SCAN+rVV10 was typically 35 to 45% narrower than by G₀W₀ in our tests."], "structure": {"cell": {"a": 7.087, "b": 7.929, "c": 10.304, "alpha": 74.86, "beta": 69.11, "gamma": 88.66}, "sites": [["C", "2i", -0.0008, 0.27, 0.4914], ["C", "2i", 0.1404, 0.7402, 0.0925], ["C", "2i", 0.1655, 0.6943, 0.5729], ["C", "2i", 0.2007, 0.846, 0.6289], ["C", "2i", 0.2091, 0.885, 0.1184], ["C", "2i", 0.2347, 0.5828, 0.1146], ["C", "2i", 0.3558, 0.8177, 0.7017], ["C", "2i", 0.3702, 0.8762, 0.168], ["C", "2i", 0.3993, 0.9813, 0.7402], ["C", "2i", 0.3952, 0.5736, 0.1632], ["C", "2i", 0.4357, 0.0319, 0.1977], ["C", "2i", 0.4629, 0.7189, 0.1897], ["H", "2i", 0.0338, 0.8581, 0.4297], ["H", "2i", 0.0127, 0.3669, 0.5463], ["H", "2i", 0.0431, 0.3553, 0.9752], ["H", "2i", 0.0561, 0.8721, 0.7043], ["H", "2i", 0.1247, 0.5727, 0.6606], ["H", "2i", 0.1461, 0.2686, 0.4073], ["H", "2i", 0.1373, 1.0064, 0.0992], ["H", "2i", 0.2328, 0.3401, 0.1127], ["H", "2i", 0.2487, 0.965, 0.5384], ["H", "2i", 0.3071, 0.6739, 0.4911], ["H", "2i", 0.2617, 0.0162, 0.8169], ["H", "2i", 0.3004, 0.7079, 0.7993], ["H", "2i", 0.4103, 0.2909, 0.7744], ["H", "2i", 0.4425, 0.0937, 0.6441], ["H", "2i", 0.4647, 0.4509, 0.1795], ["H", "2i", 0.497, 0.7802, 0.6308], ["O", "2i", 0.0177, 0.2477, 0.9536], ["O", "2i", 0.1624, 0.4452, 0.0865], ["O", "2i", 0.3555, 0.171, 0.1762]], "relaxed_in": "r²SCAN+rVV10", "before_relaxation": {"source": "a measured one from the Crystallography Open Database", "space_group": "P-1", "cell": {"a": 7.17, "b": 8.07, "c": 10.634, "alpha": 75.64, "beta": 73.37, "gamma": 88.32}, "sites": [["C", "2i", 0.0097, 0.2713, 0.4859], ["C", "2i", 0.146, 0.7413, 0.092], ["C", "2i", 0.1565, 0.6907, 0.5813], ["C", "2i", 0.1984, 0.8438, 0.6292], ["C", "2i", 0.2119, 0.8836, 0.1188], ["C", "2i", 0.2425, 0.5894, 0.1127], ["C", "2i", 0.351, 0.8202, 0.7015], ["C", "2i", 0.3743, 0.8774, 0.1665], ["C", "2i", 0.3952, 0.98, 0.7421], ["C", "2i", 0.4023, 0.5824, 0.1594], ["C", "2i", 0.4394, 0.032, 0.1971], ["C", "2i", 0.4682, 0.7247, 0.1864], ["H", "2i", 0.0149, 0.8395, 0.4514], ["H", "2i", 0.0161, 0.3568, 0.5333], ["H", "2i", 0.0279, 0.3341, 0.9786], ["H", "2i", 0.0784, 0.8715, 0.6891], ["H", "2i", 0.1195, 0.5913, 0.6578], ["H", "2i", 0.1311, 0.2729, 0.4174], ["H", "2i", 0.1472, 0.9851, 0.1048], ["H", "2i", 0.2286, 0.3672, 0.1064], ["H", "2i", 0.2383, 0.9411, 0.5511], ["H", "2i", 0.2729, 0.6656, 0.5167], ["H", "2i", 0.2789, 0.0054, 0.8068], ["H", "2i", 0.3086, 0.727, 0.7824], ["H", "2i", 0.4232, 0.2817, 0.7817], ["H", "2i", 0.4238, 0.0756, 0.6624], ["H", "2i", 0.467, 0.4809, 0.173], ["H", "2i", 0.4698, 0.7879, 0.6435], ["O", "2i", 0.0156, 0.248, 0.9533], ["O", "2i", 0.1692, 0.4526, 0.084], ["O", "2i", 0.3591, 0.1667, 0.1739]]}}, "values": {"formation_energy_eV_per_atom": -0.282, "energy_above_hull_meV_per_atom": 131, "cohesive_energy_eV_per_atom": 4.75, "band_gap_eV": 2.96, "gap_is_direct": false, "least_direct_gap_eV": 2.98, "density_g_per_cm3": 1.33, "volume_Å3_per_atom": 8.4, "magnetic_order": "none", "covalent_groups_of_non_metals_per_formula_unit": {"C12H16O3": 1}, "dimensions_of_bonding": 0, "is_polar": false, "nearest_neighbours_Å": {"H–O": 0.97, "C–H": 1.08, "C–O": 1.23, "C–C": 1.38}, "neighbours": {"C1": "3 H at 1.09 Å and 1 C at 1.52 Å", "C2, C6 and C11": "1 O at 1.23 to 1.36 Å and 2 C at 1.38 to 1.51 Å", "C3, C4, C7 and C9": "2 H at 1.10 Å (105 to 106° apart) and 2 C at 1.51 to 1.52 Å (C–C–C 111 to 115°)", "C5, C10 and C12": "1 H at 1.08 Å and 2 C at 1.38 to 1.40 Å (C–C–C 120 to 121°)", "C8": "3 C (2 at 1.40 and 1 at 1.47 Å)", "H1, H2, H4, H5, H6, H7, H9, H10, H11, H12, H13, H14, H15 and H16": "1 C at 1.08 to 1.10 Å", "H3": "1 O at 0.97 Å, facing 1 O at 1.92 Å (O–H···O 142°)", "H8": "1 O at 0.99 Å, facing 1 O at 1.70 Å (O–H···O 172°)", "O1 and O2": "1 H at 0.97 to 0.99 Å and 1 C at 1.35 to 1.36 Å", "O3": "1 C at 1.23 Å"}, "lowest_mixture_of_other_formulas": [{"formula": "CH4", "space_group": "I-43m", "share_of_atoms": 0.403, "formation_energy_eV_per_atom": -0.258, "structure_is_from": "the Materials Project"}, {"formula": "C", "share_of_atoms": 0.306}, {"formula": "H2O", "space_group": "R-3", "share_of_atoms": 0.29, "formation_energy_eV_per_atom": -1.067, "structure_is_from": "the Materials Project"}], "energy_above_that_mixture_meV_per_atom": 131}, "measured": ["Measured at an unlisted temperature: a = 7.170 Å, b = 8.070 Å, c = 10.634 Å, α = 75.64°, β = 73.37° and γ = 88.32° (Peng et al., Acta Crystallographica E, 2010; COD 2226635). The relaxed volume is 8.8% smaller. In the measured cell, the relaxed fractional coordinates put every atom but H within 0.10 Å of its measured place, and every H within 0.31 Å. A measured place of H is often rough, above all where it was found with X-rays, which hardly see H and put it too near the atom that it is bonded to."], "notes_on_the_results": {"notes": ["DFT reaches this structure both by itself and after a learned potential has taken the relaxation's first steps. No distortion of lower symmetry was looked for, except any that an order of spins or orbitals brings, so the crystal may be unstable against one.", "Its volume ends 9% smaller than in the measured structure from which it began. The calculation leaves out thermal and zero-point expansion.", "The strongest bonds, judged by their lengths, form separate C₁₂H₁₆O₃ groups, and the shortest contact between those is H–O at 1.70 Å. Between atoms other than H it is O–O at 2.68 Å.", "No moments survive from a start with parallel spins.", "The band gap is indirect, from a point near k = (0.13, −0.01, 0.5) to a point near k = (0.43, −0.16, 0.29). The least direct gap lies at the zone-boundary point k = (0.5, 0, 0.5). Here k is in the reciprocal axes of the conventional cell."]}, "run_times": {"relaxation_and_ground_state": ["The learned potential PET-MAD, first guess at the structure, which DFT may not use (62 atoms): 40 s on 4 vCPUs (AMD EPYC).", "r²SCAN+rVV10 single point, 2 runs (62 atoms, spin-polarised): 11 s (18 k-points) and 14 s (24 k-points) on 16 vCPUs (AMD EPYC).", "r²SCAN+rVV10 relaxation, 5 runs (62 atoms): from 8 s (12 k-points, 2 steps) to 25 s (18 k-points, 14 steps) on 16 vCPUs (AMD EPYC), summing to 84 s.", "r²SCAN+rVV10 single point with band energies, 3 runs (62 atoms, 24 k-points): from 11 s (bands at 15 k-points) to 22 s (bands at 108 k-points) on 16 vCPUs (AMD EPYC), summing to 48 s.", "Together these used 45 vCPU-minutes."]}}